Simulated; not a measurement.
{"formula": "Mg13Al14", "space_group": "Im-3m", "property": "plasma frequency and Fermi velocity", "method": {"name": "r²SCAN", "program": "The DFT code and BoltzTraP2 26.3.1", "known_error": "In our tests on 28 metals, its plasma frequencies missed the measured ones by 13% in the median and were mostly too high, most of all in the magnets Fe and FeSn, at 1.7 and 2.6 times the measured."}, "notes": ["BoltzTraP2 interpolated the bands from 14238 irreducible k-points. The sums over the Fermi surface are at 300 K, without spin–orbit coupling. The plasma frequency is Drude's, unscreened. All electrons are taken to have one mean free path λ, which isn't calculated. Correlations that make electrons heavier are left out.", "The remaining notes are on the crystal's structure and ground state.", "A real form can lie above another if it is made at high pressure or temperature. DFT can also misrank two forms, as r²SCAN puts rutile above anatase, and hcp Co above bcc."], "caution": "The crystal's structure or ground state is in some doubt; see the notes after the results.", "values": {"plasma_frequency_eV": 7.0, "rms_fermi_velocity_1e5_m_per_s": 9.37, "resistivity_times_mean_free_path_1e-16_ohm_m2": 10.0}, "structure": {"cell": {"a": 10.09}, "sites": [["Mg", "2a", 0, 0, 0], ["Mg", "24h", 0, 0.3425, 0.3425], ["Al", "12e", 0.3037, 0, 0], ["Al", "16f", 0.1709, 0.1709, 0.1709]], "relaxed_in": "r²SCAN", "starting_structure": "a calculated one from the Materials Project"}, "ground_state": {"method": "r²SCAN", "program": "dft", "energy_above_hull_meV_per_atom": 101, "magnetic_order": "none"}, "notes_on_the_results": {"notes": ["On their own k-mesh, these sums have 0.41 states per eV and atom at the Fermi level.", "The remaining notes are on the crystal's structure and ground state.", "Another structure of this formula, one built by analogy with a form of Ca₁₃Al₁₄, in space group C2/m, lies 46 meV per atom below the crystal."]}, "run_times": {"this_property": ["r²SCAN single point with band energies, 33 runs (27 atoms, 5×5×5 k-mesh): from 8 s (bands at 16 k-points) to 1.9 min (bands at 1,026 k-points) on 16 vCPUs, summing to 34 min.", "BoltzTraP2, band interpolation and Boltzmann transport, 7 runs (27 atoms): from 5 s (11 bands, 16 irreducible k-points) to 68 s (12 bands, 1,925 irreducible k-points) on 4 vCPUs (AMD EPYC), summing to 2.1 min.", "BoltzTraP2, band interpolation and Boltzmann transport, 2 runs (27 atoms, 12 bands): 5.1 min (5,130 irreducible k-points) and 37 min (14,238 irreducible k-points) on 32 vCPUs (Intel Xeon).", "Together these used 32 vCPU-hours."]}}